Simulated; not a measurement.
{"formula": "Pt2Ge", "space_group": "P-62m", "property": "electron–phonon coupling and superconductivity", "method": {"name": "An attempt at harmonic phonons and their coupling to the electrons by linear response in r²SCAN, without spin–orbit coupling", "program": "dft", "known_error": "In our tests, several metals that have been made had an imaginary phonon in PBEsol, and of the 48 that didn't, three had one in r²SCAN."}, "notes": ["The remaining notes are on the crystal's structure and ground state.", "A real form can lie above another if it is made at high pressure or temperature. DFT can also misrank two forms, as r²SCAN puts rutile above anatase, and hcp Co above bcc."], "structure": {"cell": {"a": 6.724, "c": 3.558}, "sites": [["Pt", "3f", 0.3782, 0, 0], ["Pt", "3g", 0.7171, 0, 0.5], ["Ge", "1a", 0, 0, 0], ["Ge", "2d", "1/3", "2/3", 0.5]], "relaxed_in": "r²SCAN", "starting_structure": "a calculated one from the Materials Project"}, "values": {"electron_phonon_coupling_lambda": null, "superconducting_temperature_K": null}, "ground_state": {"method": "r²SCAN", "program": "dft", "energy_above_hull_meV_per_atom": 69, "magnetic_order": "none"}, "notes_on_the_results": {"notes": ["No value is given. In r²SCAN it has an imaginary harmonic phonon, of 2.9i meV at Γ. The crystal may distort, or be held by its atoms' own motion, or the functional may be wrong. A mode this small can also come from too few k-points. In that phonon, Ge has 95% of the atoms' mean square displacement. That displacement is 100% along c. Of the mean square motion between Ge and its nearest neighbours (Pt), nearly all is across the bonds. The run stops at the first phonon past about 2.5i meV, so any that it hadn't reached may be more strongly imaginary. Spin–orbit coupling is left out, which may matter with Pt.", "The remaining notes are on the crystal's structure and ground state.", "The crystal lies 69 meV per atom above another structure of this formula, one built by analogy with a form of Pt₂Si, in space group I4/mmm."]}, "run_times": {"this_property": ["r²SCAN single point, 2 runs (9 atoms): 10 s (112 k-points) and 33 s (896 k-points) on 4 vCPUs (AMD EPYC).", "r²SCAN relaxation (9 atoms, 396 k-points, 2 steps): 22 s on 4 vCPUs (AMD EPYC).", "r²SCAN DFPT electron–phonon coupling with its ground state, Boltzmann resistivity and Eliashberg equations, stopped early after an imaginary phonon (9 atoms, 128 k-points, 16-point q-mesh): 3.0 min on 60 vCPUs (Intel Xeon).", "Together these used 3.0 vCPU-hours."]}}